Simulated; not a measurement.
{"material": "amorphous Ge₃₄Se₄₃Te₂₃", "nominal_atomic_percent": {"Ge": 34.0, "Se": 43.0, "Te": 23.0}, "how_its_cells_were_made": "A learned potential (a NEP) cooled 6 melts of about 100 atoms (starting temperature 1200 K) at 0.7 K/ps, under 0.3 GPa, and another, PET-MAD, annealed them. VASP, in r²SCAN+rVV10 without spin, then relaxed each glass's atoms and volume at 0 K. The melts were cooled under a load, which was chosen to bring six trial glasses near their measured densities. So fast a quench leaves more disorder than a real glass has, and the composition may really crystallise or unmix.", "cell": "Number 5 of 6. One cell's values scatter about the glass's.", "atoms_in_the_cell": {"Ge": 34, "Se": 43, "Te": 23}, "structure": {"method": "A learned potential's quench, last relaxed in r²SCAN+rVV10 by our DFT code.", "cubic_cell_side_angstrom": 14.61, "positions_angstrom": {"Ge": [[3.05, 6.15, 1.63], [9.16, 12.05, 0.17], [13.1, 4.61, 6.52], [0.7, 14.03, 3.32], [7.49, 11.66, 9.13], [3.58, 0.25, 13.9], [8.47, 7.29, 3.35], [0.54, 10.36, 10.17], [10.71, 14.39, 2.51], [13.63, 1.02, 4.29], [6.42, 5.24, 8.96], [10.87, 5.23, 13.66], [4.0, 10.93, 9.39], [4.8, 4.36, 4.32], [7.12, 12.64, 6.82], [8.39, 9.03, 5.25], [5.44, 13.65, 11.35], [1.04, 5.41, 11.28], [2.21, 9.09, 1.67], [13.45, 13.15, 11.9], [6.07, 6.18, 5.51], [2.32, 1.93, 5.51], [5.63, 0.86, 5.95], [7.51, 0.55, 1.09], [5.26, 12.23, 0.72], [14.36, 5.73, 14.55], [13.9, 4.83, 9.66], [8.41, 6.03, 6.4], [2.52, 12.75, 6.66], [12.42, 8.71, 8.63], [4.1, 4.39, 11.37], [9.54, 8.54, 14.17], [9.75, 3.15, 2.02], [7.39, 5.7, 12.57]], "Se": [[5.91, 2.26, 4.06], [0.62, 4.43, 7.78], [7.65, 0.37, 7.08], [2.48, 4.25, 4.85], [6.92, 6.89, 10.59], [11.7, 14.27, 4.67], [2.75, 0.66, 3.53], [8.36, 4.3, 7.98], [11.22, 12.4, 1.34], [0.42, 12.22, 8.67], [1.55, 4.47, 0.88], [11.23, 13.87, 11.37], [6.07, 10.02, 10.07], [14.5, 9.43, 1.03], [11.24, 7.46, 12.95], [3.54, 7.9, 0.1], [4.18, 12.4, 13.12], [12.94, 4.03, 13.54], [5.36, 4.7, 13.38], [7.68, 2.88, 0.82], [4.16, 13.34, 9.35], [8.4, 14.08, 13.81], [5.18, 14.6, 1.44], [11.38, 1.61, 1.17], [3.9, 1.74, 7.29], [5.31, 1.16, 12.34], [2.66, 10.1, 11.17], [4.89, 6.41, 7.55], [8.55, 8.15, 7.48], [13.99, 6.8, 5.52], [2.31, 7.5, 3.45], [3.09, 6.32, 10.45], [0.39, 7.14, 12.78], [13.56, 10.75, 11.93], [0.22, 8.4, 8.94], [10.41, 5.35, 1.4], [9.68, 10.61, 12.97], [9.26, 4.18, 12.29], [5.03, 4.91, 2.0], [5.61, 3.27, 9.93], [8.42, 14.48, 3.15], [7.43, 7.42, 14.2], [7.68, 13.39, 10.75]], "Te": [[12.65, 2.6, 10.24], [12.17, 8.46, 5.87], [11.77, 6.14, 8.93], [13.54, 3.58, 3.95], [5.88, 8.53, 4.31], [0.77, 11.86, 4.77], [5.06, 13.03, 5.17], [3.35, 10.21, 7.03], [3.3, 11.38, 2.38], [0.13, 1.08, 6.65], [11.02, 13.16, 8.94], [1.03, 13.1, 0.82], [7.31, 10.81, 1.53], [0.75, 14.02, 10.45], [13.41, 7.3, 1.8], [8.97, 11.55, 5.26], [11.59, 2.38, 7.71], [9.9, 10.65, 9.14], [9.47, 3.15, 4.6], [13.89, 0.13, 13.92], [9.97, 9.1, 2.1], [10.63, 5.68, 5.02], [1.99, 3.04, 11.95]]}}, "density": {"method": "The volume that VASP's r²SCAN+rVV10 gave after the learned potential's quench.", "known_error": "It was about 4% under the measured density in 32 chalcogenide glasses and films.", "g_per_cm3": 4.69}, "thermal_conductivity": {"method": "Calculated by the harmonic theory of Allen and Feldman, in r²SCAN+rVV10 without spin, by our plane-wave PAW DFT code. That relaxed the cell's atoms again at its volume, to 0.003 eV/Å, and found its force constants by perturbation theory, at 300 eV and Γ. They were interpolated to 4×4×4 wavevectors, with the long-ranged forces of the Born charges. A mode's diffusivity sums its couplings to the others by the heat flux, and we gave that sum's delta function a Gaussian's standard deviation of 0.36 meV, which is four spacings of the lower half of the modes. The modes have Bose–Einstein statistics, and the structure is frozen at every temperature. Anharmonicity, the long free paths of sound waves, any electrons' heat and a film's interfaces are left out.", "known_error": "It usually reads low, and it failed its check on changes. For about 35 chalcogenide glasses and films at room temperature, it gave a median of about 0.75 of the measured value, and 0.6 to 1.15 for eight in ten. Most bulk selenides read about 0.7, as did Ge₂Sb₂Te₅, the best-measured film, while one laboratory's films and two Te-rich glasses mostly read high. It followed the changes among bulk Ge–Ga–Se glasses, but among like tellurides it did worse than assuming none. Other temperatures are unchecked, and many such glasses soften or crystallise below 600 K.", "at_300_k_w_per_m_k": 0.146, "along_x_y_and_z_at_300_k_w_per_m_k": [0.159, 0.128, 0.152], "by_temperature_w_per_m_k": {"100 K": 0.133, "150 K": 0.141, "200 K": 0.144, "250 K": 0.145, "300 K": 0.146, "400 K": 0.147, "500 K": 0.148, "600 K": 0.148}}, "dielectric_response": {"method": "Perturbation theory in r²SCAN+rVV10 by our DFT code, on one shifted k-point, with the ions' part from the harmonic modes at Γ. One soft mode can dominate that part in a cell.", "known_error": "These weren't checked against measurements, and defect levels in a quenched cell's gap can inflate them. In 99 chalcogenide cells the electronic constant was a median 6% above that of a method in VASP, and the static one 9%. In this cell, the program warned that the k-points may be too few for this response.", "electronic_dielectric_constant": 9.28, "static_dielectric_constant": 14.4, "mean_born_charges_e": {"Ge": 2.22, "Se": -1.43, "Te": -0.61}}, "run_times": ["r²SCAN+rVV10 relaxation, perturbation theory with a field and Allen–Feldman sums in our DFT code (100 atoms): 1,249 s on 16 vCPUs (AMD EPYC)."]}